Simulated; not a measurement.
{"series": "Capture at the levels of Hf_Al–N_i in wurtzite AlN", "what_changes": "the charge", "about": "These values are gathered from the members' own records, and the series may have further members that aren't given here. A pair of members is compared in the methods that have both. The methods disagree on it if two put it in opposite orders, each by more than any stated margin, and it's otherwise too close to tell if one is within that margin. Signs are counted likewise. A percentage is null where the mean size is within the margin. Agreement between methods doesn't show that they're right.", "quantities": [{"quantity": "the level above the valence band, in eV", "methods_and_checks": ["DFT, in supercells of 120 to 224 sites, with the screened hybrid HSE06, r²SCAN with 1/ε∞ of exact exchange (DD-r²SCAN), the middle-range hybrid HISS and plain r²SCAN. Each has its own band edges and its own curves, along the line between the two charges' minima. A small v is a vacancy. HSE06's levels passed their lab check, missing 55 measured ones, mostly in Si, Ge and GaN, by 0.13 eV on average (10% of the gap), while HISS's and r²SCAN's failed it. HSE06's differences within a host missed by 0.14 eV, nearly their own mean size, its only three in oxides were about 0.4 eV too shallow, and no gate oxide or silicon nitride was checked."], "members": [{"member": "(+2/+1)", "note": "Its own record has further notes.", "HSE06": 1.17, "DD-r²SCAN": 1.67, "HISS": 1.55, "r²SCAN": 0.69}, {"member": "(+1/0)", "note": "Its own record has further notes.", "HSE06": 1.85, "DD-r²SCAN": 2.37, "HISS": 2.31, "r²SCAN": 1.31}], "agreement": {"margin": 0.03, "all methods": {"on_each_member's_sign": {"agree": 2, "disagree": 0}, "on_each_pair's_order": {"disagree": 0}}, "DD-r²SCAN against HSE06": {"on_each_member's_sign": {"agree": 2, "disagree": 0}, "on_each_pair's_order": {"disagree": 0}, "mean_difference": 0.51, "mean_absolute_difference_as_percent_of_the_mean_size": 33.8, "mean_absolute_difference_in_changes_between_members_as_percent_of_their_mean_size": 2.9}, "HISS against HSE06": {"on_each_member's_sign": {"agree": 2, "disagree": 0}, "on_each_pair's_order": {"disagree": 0}, "mean_difference": 0.42, "mean_absolute_difference_as_percent_of_the_mean_size": 27.8, "mean_absolute_difference_in_changes_between_members_as_percent_of_their_mean_size": 11.8}, "r²SCAN against HSE06": {"on_each_member's_sign": {"agree": 2, "disagree": 0}, "on_each_pair's_order": {"disagree": 0}, "mean_difference": -0.51, "mean_absolute_difference_as_percent_of_the_mean_size": 33.8, "mean_absolute_difference_in_changes_between_members_as_percent_of_their_mean_size": 8.8}}}, {"quantity": "the mean of the two charges' relaxation energies, in eV", "methods_and_checks": ["DFT, in supercells of 120 to 224 sites, with the screened hybrid HSE06, r²SCAN with 1/ε∞ of exact exchange (DD-r²SCAN), the middle-range hybrid HISS and plain r²SCAN. Each has its own band edges and its own curves, along the line between the two charges' minima. A small v is a vacancy. These missed their lab check: 20 in HSE06, mostly in GaN, were too large by 0.17 eV on average (53% of their mean), as an offset and not a factor, though changes within a host were good to 28%."], "members": [{"member": "(+2/+1)", "note": "Its own record has further notes.", "HSE06": 1.1, "DD-r²SCAN": 1.17, "HISS": 1.22, "r²SCAN": 0.98}, {"member": "(+1/0)", "note": "Its own record has further notes.", "HSE06": 1.16, "DD-r²SCAN": 1.27, "HISS": 1.3, "r²SCAN": 1.1}], "agreement": {"margin": 0.03, "all methods": {"on_each_member's_sign": {"agree": 2, "disagree": 0}, "on_each_pair's_order": {"disagree": 0}}, "DD-r²SCAN against HSE06": {"on_each_member's_sign": {"agree": 2, "disagree": 0}, "on_each_pair's_order": {"disagree": 0}, "mean_difference": 0.09, "mean_absolute_difference_as_percent_of_the_mean_size": 8.0, "mean_absolute_difference_in_changes_between_members_as_percent_of_their_mean_size": 66.7}, "HISS against HSE06": {"on_each_member's_sign": {"agree": 2, "disagree": 0}, "on_each_pair's_order": {"disagree": 0}, "mean_difference": 0.13, "mean_absolute_difference_as_percent_of_the_mean_size": 11.5, "mean_absolute_difference_in_changes_between_members_as_percent_of_their_mean_size": 33.3}, "r²SCAN against HSE06": {"on_each_member's_sign": {"agree": 2, "disagree": 0}, "on_each_pair's_order": {"disagree": 0}, "mean_difference": -0.09, "mean_absolute_difference_as_percent_of_the_mean_size": 8.0, "mean_absolute_difference_in_changes_between_members_as_percent_of_their_mean_size": 100.0}}}, {"quantity": "the classical barrier to capturing a hole, in eV, where the level is in the gap and the curves give one under 2.5", "methods_and_checks": ["DFT, in supercells of 120 to 224 sites, with the screened hybrid HSE06, r²SCAN with 1/ε∞ of exact exchange (DD-r²SCAN), the middle-range hybrid HISS and plain r²SCAN. Each has its own band edges and its own curves, along the line between the two charges' minima. A small v is a vacancy. These missed their lab check: half of 16 in HSE06 were 0.12 to 2.3 eV where the measured activation energy is under 0.09, so a high one doesn't show that the real capture is slow."], "members": [{"member": "(+2/+1)", "note": "Its own record has further notes.", "HSE06": 0.01, "DD-r²SCAN": 0.09, "HISS": 0.04, "r²SCAN": 0.02}, {"member": "(+1/0)", "note": "Its own record has further notes.", "r²SCAN": 0.06}]}]}